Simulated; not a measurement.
{"formula": "CaMnSn", "space_group": "P4/nmm", "property": "refractive index and optical absorption", "method": {"name": "r²SCAN by independent particles, moved to HSE06's gap, without excitons, local fields, phonons or spin–orbit coupling", "program": "dft", "known_error": "We have no test on magnets, and in our tests on 54 other crystals with direct gaps over 1.2 eV, it missed the refractive index measured below the gap by 3% on average."}, "notes": ["In a magnet one shift for all transitions is crude, and those within an ion's own shell, which colour many such crystals, are missing.", "Spin–orbit coupling, which is left out, may change the gap and this spectrum.", "HSE06 can hold up moments and open a false gap in a compound that is really a metal, as many with one d electron or a mixed valence are.", "The onsets share the error of HSE06's gap. We have no test on such magnets, and in our tests on 44 magnetic insulators of 3d metals HSE06 missed the measured gap by 0.7 eV on average.", "The remaining notes are on the crystal's structure and ground state.", "The ground state's two gaps alone don't show whether spin–orbit coupling has inverted the bands.", "r²SCAN can choose the wrong magnetic order, or give one to a crystal that really has none."], "caution": "The crystal's structure or ground state is in some doubt; see the notes after the results.", "values": {"refractive_index_at_long_wavelengths": 4.13, "electronic_permittivity": 17.1, "refractive_index_at_589_nm": 4.26, "refractive_index_at_589_nm_by_polarisation": {"across c": 4.3, "along c": 4.2}, "birefringence_at_long_wavelengths": 0.269, "birefringence_at_589_nm": 0.102, "abbe_number": null, "onset_of_direct_absorption_at_1_per_μm_eV": 0.57, "onset_above_band_gap_eV": 0.09, "onset_of_direct_absorption_at_10_per_μm_eV": 1.23, "direct_absorption_at_589_nm_per_μm": 47, "efficiency_of_an_ideal_solar_cell_0.5_μm_thick_by_direct_absorption_percent": 13.0}, "structure": {"origin_choice": 2, "cell": {"a": 4.507, "c": 7.428}, "sites": [["Ca", "2c", 0.25, 0.25, 0.3267], ["Mn", "2a", 0.75, 0.25, 0], ["Sn", "2c", 0.25, 0.25, 0.7737]], "relaxed_in": "r²SCAN", "starting_structure": "a measured one from the Crystallography Open Database"}, "ground_state": {"method": "r²SCAN", "program": "dft", "energy_above_hull_meV_per_atom": 0, "magnetic_order": "antiferromagnetic"}, "notes_on_the_results": {"notes": ["Every transition is moved up by 0.17 eV, which makes the least direct gap 0.49 eV, as in HSE06. That is also its band gap, to within 0.02 eV.", "The transition across r²SCAN's least direct gap is weak: its Kane energy 2|p|²/m is 0.07 eV, as a mean over polarisations (0.10 across c and 0.00 along c). That is summed over the 2 transitions within about 0.03 eV of the lowest. The first transition at that point whose mean Kane energy is 1 eV or more lies 0.38 eV higher.", "Some polarisation reaches 1 per μm at 0.55 eV, and at 0.73 eV all of them do, a spread of 0.18 eV. By axis, it is first reached at 0.55 eV across c and 0.73 eV along c.", "Up to 7 eV, the mean ε₂, smoothed, has a peak of 22 at 2.4 eV.", "Light of 589 nm lies above the direct gap, so the index there is the real part of a complex one, which we haven't tested and which can change fast with the wavelength. The mean index doesn't rise from 656 nm to 486, where it is 4.54 and 3.52, so it has no Abbe number.", "Sunlight (AM1.5G) offers 66.8 mA/cm² above the band gap of 0.48 eV, of which a film 500 nm thick on a mirror, with no reflection at its front, absorbs 63.4. With only the radiative loss of a perfect absorber with that gap, a film's efficiency would be 13.0%.", "The remaining notes are on the crystal's structure and ground state.", "Calculated moments can open a gap as narrow as this crystal's in one that is really a metal, as r²SCAN's do in TaSe₂, though a real gap may also be wider."]}, "run_times": {"this_property": ["HSE06 single point with band energies, 2 runs (12 atoms, 36 k-points, spin-polarised): 45 s (bands at 3 k-points) and 49 s (bands at 4 k-points) on 16 vCPUs (AMD EPYC).", "HSE06 single point (12 atoms, 36 k-points, spin-polarised): 89 s on 16 vCPUs (AMD EPYC).", "r²SCAN single point with independent-particle optics, 2 runs (12 atoms, 128 k-points, spin-polarised): 33 s (1 k-point for the optics, 56 empty bands) and 15 min (96 empty bands) on 4 vCPUs (AMD EPYC).", "Together these used 1.9 vCPU-hours."]}}